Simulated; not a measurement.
{"formula": "Tl2PaBr6", "space_group": "P2_1/c", "property": "electric field gradients and quadrupole couplings", "method": {"name": "r²SCAN+rVV10", "program": "dft", "known_error": "In our tests on 74 crystals, none a known magnet or with a U, 83 quadrupole couplings lay typically 10% from the measured ones, but small ones can be far off, and in four salts with nearly degenerate d orbitals Fe's Mössbauer splittings were mostly 1.6 to 3 times too large."}, "notes": ["The gradients are for atoms at rest. Vzz is the tensor's principal value of largest size. A coupling is the size of eQVzz/h, for the isotope's tabulated quadrupole moment Q (Stone, IAEA, INDC(NDS)-0833, 2021). A site's number counts its element's sites in the structure's order.", "Spin–orbit coupling is left out, which can move the gradients at and beside Tl and Pa. In our tests it moved some heavy elements' by next to nothing, and Bi's in Bi₂Se₃ by over half.", "We haven't compared a gradient at Tl with measurement, so the known error doesn't cover it.", "The gradients are those of the magnetic state, whose order, uneven filling of the orbitals or slight distortion can give a site a gradient or an asymmetry that the structure's symmetry forbids. Where it makes a site's atoms differ, the largest is given. An NQR line leaves out the hyperfine field of that order, which would split it.", "The remaining notes are on the crystal's structure and ground state.", "Few compounds of Pa have been made, so a missing competing phase is likelier than usual.", "A partly filled 5f shell has several states in r²SCAN, and a calculation can end in one that is up to 0.1 eV per atom above the lowest, with another gap and another ranking of the magnetic orders.", "r²SCAN puts the filled 5f levels of protactinium too high and the empty ones too low, so the real gap may be much wider than r²SCAN's, as it was by 1.5 to 2 eV in our tests of three dioxides.", "With spin–orbit coupling a gap in r²SCAN+rVV10 is usually too narrow, so it needn't be nearer the real one than the gap without.", "r²SCAN+rVV10 can choose the wrong magnetic order, or give one to a crystal that really has none."], "caution": "Some of these results are doubtful; see the notes after them.", "values": {"sites": {"Tl": {"Vzz_1e21_V_per_m2": -3.6, "asymmetry": 0.28}, "Pa": {"Vzz_1e21_V_per_m2": null}, "Br1": {"Vzz_1e21_V_per_m2": -3.96, "asymmetry": 0.8, "Vzz_axis": "at 84° to its shortest bond (to Pa)", "isotope": "79Br", "quadrupole_coupling_size_MHz": 29.5, "highest_NQR_line_MHz": 16.3}, "Br2": {"Vzz_1e21_V_per_m2": -5.58, "asymmetry": 0.83, "Vzz_axis": "at 72° to its shortest bond (to Pa)", "isotope": "79Br", "quadrupole_coupling_size_MHz": 41.6, "highest_NQR_line_MHz": 23.1}, "Br3": {"Vzz_1e21_V_per_m2": -2.84, "asymmetry": 0.88, "Vzz_axis": "at 83° to its shortest bond (to Pa)", "isotope": "79Br", "quadrupole_coupling_size_MHz": 21.2, "highest_NQR_line_MHz": 11.9}}}, "structure": {"cell": {"a": 7.413, "b": 7.971, "c": 12.792, "beta": 124.17}, "sites": [["Tl", "4e", 0.278, 0.0826, 0.7524], ["Pa", "2a", 0, 0, 0], ["Br", "4e", 0.167, 0.0132, 0.2575], ["Br", "4e", 0.2313, 0.7018, 0.0424], ["Br", "4e", 0.3545, 0.1909, 0.0436]], "relaxed_in": "r²SCAN+rVV10", "starting_structure": "a calculated one from the Alexandria database"}, "ground_state": {"method": "r²SCAN+rVV10", "program": "dft", "energy_above_hull_meV_per_atom": 0, "magnetic_order": "ferromagnetic", "kind_of_order_is_decided_in_this_method": false}, "notes_on_the_results": {"notes": ["In 10²¹ V/m², Vzz comes out as −3.2 (asymmetry 0.99) at Pa. That isn't given as a value, since the f shell may be partly filled, and this calculation can't be relied on for which of its orbitals are filled.", "By Löwdin's projections, Br1's p orbital along the axis of Vzz holds 1.80 electrons, and the two across it 1.74 each on average; Br2's p orbital along the axis of Vzz holds 1.81 electrons, and the two across it 1.74 each on average; Br3's p orbital along the axis of Vzz holds 1.78 electrons, and the two across it 1.75 each on average. These counts move charge from anions to cations, so they compare only between sites with like neighbours, and to about 0.03 electron. In our tests an imbalance of under 0.2 electron followed the gradient poorly.", "Where the asymmetry is near 1, Vzz's sign and axis say little.", "The remaining notes are on the crystal's structure and ground state.", "The ground state's moments on protactinium are the spins alone, without the orbital moments that spin–orbit coupling brings. The real moments on protactinium, and their order, may be quite different, or they may vanish.", "The magnetic order is undecided, since the lowest states are too close to rank with confidence. The spins lie 7.4 Å or more apart and hardly couple, so they would be paramagnetic at all but the lowest temperatures.", "The gap depends on the order: in r²SCAN+rVV10 and on the same k-points, another state, with opposed spins and no net moment, has a gap that is 0.06 eV wider."]}, "run_times": {"this_property": ["r²SCAN+rVV10 single point with electric field gradients (18 atoms, 72 k-points, spin-polarised): 60 s on 16 vCPUs (Intel Xeon).", "r²SCAN+rVV10 single point (18 atoms, 72 k-points, spin-polarised): 38 s on 16 vCPUs (AMD EPYC).", "Together these used 26 vCPU-minutes."]}}